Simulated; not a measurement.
{"formula": "Cs2ReO2S2", "space_group": "C2/c", "property": "magnetic ground state among collinear orders", "method": {"name": "r²SCAN+rVV10", "program": "dft", "known_error": "On insulators without a U in our tests, it told rightly whether a magnet has a net moment or is an antiferromagnet in 124 of 135, missed measured ordered moments by 0.4 μB on average, and gave an order to 9 of 22 that really have none. Its competing phases and elements may have used any of our builds. Put on one zero, their energies agreed within 0.13 meV per atom in nine of ten, but about one magnetic run in fifty ended in another state."}, "notes": ["The moments are spins alone, and a site's is that within a sphere whose radius is about 0.4 of its atom's shortest bond.", "The values with spin–orbit coupling rest on a further run, with no atom moved and the spins started along c. All the others leave it out."], "caution": "Some of these results are doubtful; see the notes after them.", "values": {"magnetic_order": "antiferromagnetic", "kind_of_order_is_decided_in_this_method": true, "net_moment_μB_per_formula_unit": 0.0, "site_moments_μB": {"Re": [0.26, -0.26], "S": [0.07, -0.07]}, "with_spin_orbit": {"sizes_of_spin_moments_μB": {"Re": 0.25}}, "without_it_on_the_same_k_points": {"sizes_of_spin_moments_μB": {"Re": 0.26}}, "list_of_orders": [{"order": "the ground state's order (spins opposed in all of the Re–Re pairs at 4.85 Å, none at 6.34 Å and all at 6.97 Å)", "energy_meV_per_magnetic_atom": -8.5}, {"order": "spins opposed in all of the Re–Re pairs at 4.85 Å, all at 6.34 Å and none at 6.97 Å", "energy_meV_per_magnetic_atom": -8.3}, {"order": "spins opposed in none of the Re–Re pairs at 4.85 Å, half at 6.34 Å and half at 6.97 Å", "energy_meV_per_magnetic_atom": -5.9}, {"order": "spins opposed in half of the Re–Re pairs at 4.85 Å, half at 6.34 Å and all at 6.97 Å", "energy_meV_per_magnetic_atom": -4.8}, {"order": "parallel spins", "energy_meV_per_magnetic_atom": 0}]}, "structure": {"cell": {"a": 11.636, "b": 7.65, "c": 9.421, "beta": 115.37}, "sites": [["Cs", "8f", 0.1925, 0.0558, 0.3369], ["Re", "4e", 0, 0.5663, 0.25], ["O", "8f", 0.1455, 0.4555, 0.3213], ["S", "8f", 0.0064, 0.2548, 0.9383]], "relaxed_in": "r²SCAN+rVV10", "starting_structure": "a calculated one, made by putting other elements into a structure from the Materials Project or the Crystallography Open Database and relaxing it with the learned potential PET-OMat"}, "ground_state": {"method": "r²SCAN+rVV10", "program": "dft", "energy_above_hull_meV_per_atom": 47}, "notes_on_the_results": {"notes": ["By their coarse meshes of k-points, the list's energies can be several meV off.", "Spins are opposed in all of the Re–Re pairs at 4.82 Å and in none at 6.36 Å. The spins form alternating (1 0 −1) layers, 4.3 Å apart.", "This is the lowest state found from 16 collinear starts. The list's distances and energies, per Re, are from rougher runs with fewer k-points, on the structure relaxed from parallel spins. With the two compared states relaxed and with the full k-points, this state lies 9.3 meV per Re below parallel spins. The list leaves out further states, from −4.6 up.", "Where a spin is spread over several atoms, as here, the gap in r²SCAN+rVV10 was typically about half of HSE06's in our tests."]}}